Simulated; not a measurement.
{"formula": "SnGeS3", "space_group": "P2_1/c", "property": "surface energy and band edges", "of": {"face": "(1 1 0)", "termination": "Sn, with S at 0.95 Å beneath it as cut"}, "method": {"name": "r²SCAN+rVV10 on a slab, with HSE06 for the band edges that are marked so", "program": "dft", "known_error": "In our tests on ten faces, ionisation energies were on average 0.4 eV off in HSE06 and 0.8 in r²SCAN, and up to 1.1 and 1.7 too low (MgO), and seven faces' affinities 0.3 and 0.4 eV off on average, and up to 0.9 and 1.2; the surface energy is untested."}, "notes": ["The band edges are the crystal's own, and leave out the face's states in the gap.", "Layers, chains or molecules can stay where the learned potential left them, with forces under the limit, so the outer atoms' moves are unsure.", "The cut breaks 7.1 Sn–S (2.63 to 2.93 Å) bonds per nm², for the two new faces together.", "The slab is bare and stoichiometric. A learned potential (PET-OMat) chose its cut and starting positions, from which r²SCAN+rVV10 relaxed it, with its middle held. A reconstruction may have been missed.", "The values leave out spin–orbit coupling.", "The remaining notes are on the crystal's structure and ground state.", "The gap in r²SCAN+rVV10 is typically 20 to 30% too narrow, by our tests."], "caution": "The crystal's structure or ground state is in some doubt; see the notes after the results.", "structure": {"cell": {"a": 7.312, "b": 10.14, "c": 6.849, "beta": 105.2}, "sites": [["Sn", "4e", 0.1234, 0.0802, 0.2743], ["Ge", "4e", 0.3177, 0.7093, 0.4966], ["S", "4e", 0.0529, 0.6769, 0.9196], ["S", "4e", 0.2225, 0.5054, 0.415], ["S", "4e", 0.4907, 0.2159, 0.6873]], "relaxed_in": "r²SCAN+rVV10", "starting_structure": "a measured one from the Crystallography Open Database", "slab": {"atoms": 60, "thickness_A": 17.4, "surface_cell": {"a": 6.85, "b": 12.5, "gamma": 98.8}}}, "values": {"surface_energy_J_per_m2": 0.33, "ionisation_energy_eV": 5.06, "electron_affinity_eV": 3.41, "ionisation_energy_hse06_eV": 5.23, "electron_affinity_hse06_eV": 3.06, "gap_at_face_eV": 1.22, "empty_surface_states_below_conduction_bottom_eV": 0.43, "tensile_surface_stress_averaged_over_directions_N_per_m": 0.1, "outer_atoms_move_out_from_slab_middle_A": {"Sn": -0.2}}, "ground_state": {"method": "r²SCAN+rVV10", "program": "dft", "energy_above_hull_meV_per_atom": 0, "magnetic_order": "none"}, "notes_on_the_results": {"notes": ["Another cut of this face gives 0.23 J/m².", "The remaining notes are on the crystal's structure and ground state.", "Learned potentials relaxed some other structures of this formula and put them higher, and DFT didn't calculate them, so one may still be lower."]}, "run_times": {"this_property": ["The learned potential PET-OMat, first guess at the structure, which DFT may not use (20 atoms): 9 s on 4 vCPUs (AMD EPYC).", "The learned potential PET-OMat, screening and relaxations of candidate slabs, 3 runs (at most 128 atoms): from 98 s (1 face) to 6.1 min (16 faces) on 16 vCPUs, summing to 10 min.", "r²SCAN+rVV10 relaxation in a fixed cell (40 atoms, 6 k-points, cell with vacuum, 7 steps): 73 s on 4 vCPUs (Intel Xeon 6975P-C).", "r²SCAN+rVV10 relaxation in a fixed cell (40 atoms, 6 k-points, cell with vacuum, 7 steps): 43 s on 16 vCPUs (AMD EPYC).", "r²SCAN+rVV10 single point, 4 runs: from 11 s (20 atoms, 24 k-points) to 60 s (40 atoms, 6 k-points, cell with vacuum) on 4 vCPUs, summing to 1.9 min.", "r²SCAN+rVV10 relaxation in a fixed cell, 6 runs (cell with vacuum): from 20 s (40 atoms, 9 k-points, 9 steps) to 50 s (60 atoms, 6 k-points, 8 steps) on 16 vCPUs (AMD EPYC), summing to 3.2 min.", "r²SCAN+rVV10 single point, 10 runs (cell with vacuum): from 8 s (40 atoms, 4 k-points) to 32 s (60 atoms, 6 k-points) on 16 vCPUs, summing to 2.6 min.", "r²SCAN+rVV10 single point (20 atoms, 3×3×3 k-mesh): 23 s on 4 vCPUs (Intel Xeon).", "r²SCAN+rVV10 single point with band energies, 4 runs (60 atoms, cell with vacuum): from 31 s (6 k-points, bands at 14 k-points) to 49 s (6 k-points, bands at 17 k-points) on 16 vCPUs (AMD EPYC), summing to 2.6 min.", "r²SCAN+rVV10 single point with band energies, 2 runs (20 atoms, bands at 1 k-point): 17 s (20 k-points) and 19 s (24 k-points) on 4 vCPUs (Intel Xeon).", "HSE06 single point with band energies (20 atoms, 24 k-points, bands at 2 k-points): 38 s on 32 vCPUs (Intel Xeon).", "HSE06 single point, 4 runs (40 atoms, cell with vacuum): from 25 s (2 k-points) to 3.4 min (4 k-points) on 16 vCPUs, summing to 5.4 min.", "Together these used 7.3 vCPU-hours.", "These runs were for 4 cuts of its faces together."]}}